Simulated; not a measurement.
{"material": "amorphous Mg₀.₆Ga₀.₄O₁.₂ on monolayer WSe₂", "family": "amorphous insulators on monolayer channels", "design": {"channel": "WSe2", "host": "Mg", "guest": "Ga", "share": 0.4, "nitrogen": 0}, "what": "one periodic stack of amorphous Mg₀.₆Ga₀.₄O₁.₂ and monolayer WSe₂, with two interfaces", "formula": "Ga28Mg42W12H8O88Se24", "method": "A stack is periodic, with one perfect trigonal prismatic sheet of 12 formula units between the two faces of a film of the insulator. The film was melted and quenched alone by the learned potential PET-MAD, with every mass set to 25 u, and four hydrogens on each face, which extra anions balance (two H₂O in an oxide). Restraints kept it within 21 Å, the anions apart, and each hydrogen on an anion near its face. That potential, with D3's dispersion, laid the sheet on the film and set the stack's height. Then r²SCAN+rVV10 relaxed its atoms for up to about eight steps at Γ, and r²SCAN at one other k-point lined up the sheet and the film's middle by the potentials at their atoms. The insulator's edges are medians over 6 cells of the glass alone, which PET-MAD quenched and r²SCAN relaxed. They are from PBE0 with 1/ε∞ of exact exchange, in one snapshot of PET-MAD's zero-point and 300 K vibrations. The sheet is cut from the 2H crystal, as r²SCAN+rVV10 relaxes that. Its edges are the free sheet's in HSE06, each moved as spin–orbit coupling moves r²SCAN's. The code is our DFT code, but for the crystal, the spin–orbit shifts and the glass's ε∞, which are VASP's.", "check_against_measurements": {"summary": "This method failed its check, against 20 barriers for holes by photoemission on MoS₂ and WS₂ of one or more layers. A change of insulator was 1.31 eV off (root mean square), where 0.5 was allowed and predicting no change gives 1.28. The values were 1.0 eV off, and the worst, one each of TiO₂ and ZnO, 2.5 eV. Three changes of channel on silica were 0.95 eV off, against 0.57. Six conduction edges by internal photoemission were from 0.4 eV too low to 1.4 eV too high. These figures are from before hydrogen was tethered to the anions in the melt. The channel's gap, which the barrier for electrons subtracts, is unchecked, as are the density, the permittivity and the bonds.", "properties": {}}, "caveats": ["The barriers rest on the dipoles of the film's faces, which the potential and the assumed amount of hydrogen set, and the standard errors leave that out. The potential feels no long-range field, and nothing keeps a film unpolarised. So a stack's barriers are for the film's middle, between faces whose own can differ by 2 eV. An insulator that is grown on a sheet may meet it quite differently, and its screening of the sheet's gap isn't included.", "A stack has a gap if r²SCAN gives it over 0.3 eV at its one k-point. The others are averaged in, and the mean is unsound if they are the majority.", "By our own rule, a cell is partly crystallised if its cations' strongest Bragg peak is over half a perfect crystal's. Glassy ones have 0.15 to 0.4 of it, and some lie between.", "The hybrid's gaps of these glasses can miss those of real films by about 2 eV either way. Silica's is 9.9 eV against a measured 8.9 (Afanas'ev and Stesmans, 2000).", "The quick quench leaves defects in some films, such as molecules of water, or silicon with under four anions."], "this_stack": {"electron_barrier_ev": 1.009, "hole_barrier_ev": 2.542, "r2scan_gap_at_one_k_point_ev": 2.256}, "mean_of_all_stacks": {"electron_barrier_ev": 1.12, "hole_barrier_ev": 2.432, "percent_with_a_gap": 100.0}, "partly_crystallised": false, "strongest_bragg_peak_of_the_cations": 0.208, "closest_pair_across_without_hydrogen": {"atoms": "Se–O", "angstrom": 3.02}, "hydrogens_on_no_anion": 0, "oxygens_with_two_or_more_hydrogens": 0, "quench_ps": 15.3, "structure_from_learned_potential": {"lattice_angstrom": [[11.424, 0.0, 0.0], [-5.712, 9.894, 0.0], [0.0, 0.0, 26.039]], "sites_fractional": [["W", 0.165, 0.6936, 0.0566], ["Se", 0.8309, 0.3606, 0.9927], ["Se", 0.8328, 0.3619, 0.1212], ["W", 0.3312, 0.0269, 0.0567], ["Se", 0.9985, 0.6929, 0.9923], ["Se", 0.9983, 0.6949, 0.1203], ["W", 0.1666, 0.1941, 0.0554], ["Se", 0.831, 0.86, 0.9919], ["Se", 0.8323, 0.8622, 0.1185], ["W", 0.3314, 0.5267, 0.0564], ["Se", 0.9988, 0.1949, 0.9917], ["Se", 0.0006, 0.1954, 0.1184], ["W", 0.4967, 0.8596, 0.0573], ["Se", 0.1655, 0.5275, 0.9925], ["Se", 0.1652, 0.527, 0.1204], ["W", 0.4983, 0.3602, 0.0566], ["Se", 0.1656, 0.0267, 0.992], ["Se", 0.1638, 0.0271, 0.1198], ["W", 0.6648, 0.6937, 0.0559], ["Se", 0.3333, 0.3615, 0.992], ["Se", 0.3311, 0.3597, 0.1201], ["W", 0.8329, 0.0281, 0.0556], ["Se", 0.4979, 0.694, 0.9928], ["Se", 0.4987, 0.6931, 0.1204], ["W", 0.6649, 0.1969, 0.0577], ["Se", 0.3317, 0.8603, 0.9928], ["Se", 0.3309, 0.8602, 0.121], ["W", 0.832, 0.5272, 0.0567], ["Se", 0.4981, 0.1936, 0.9929], ["Se", 0.4968, 0.1936, 0.1211], ["W", 0.9987, 0.8607, 0.0556], ["Se", 0.6654, 0.5267, 0.9924], ["Se", 0.6651, 0.5279, 0.1202], ["W", 0.9984, 0.3621, 0.0562], ["Se", 0.664, 0.0304, 0.9954], ["Se", 0.6662, 0.0278, 0.1203], ["O", 0.6797, 0.2736, 0.6431], ["O", 0.6479, 0.8963, 0.894], ["Mg", 0.1938, 0.9831, 0.3211], ["O", 0.5281, 0.4606, 0.4498], ["O", 0.23, 0.5663, 0.3311], ["O", 0.843, 0.0729, 0.3224], ["Mg", 0.5298, 0.8933, 0.7539], ["Mg", 0.9669, 0.0285, 0.5788], ["O", 0.0008, 0.8661, 0.5776], ["O", 0.9106, 0.6612, 0.7477], ["Mg", 0.1559, 0.2804, 0.4992], ["Mg", 0.5618, 0.6388, 0.7823], ["Ga", 0.2342, 0.5228, 0.8424], ["O", 0.9552, 0.9996, 0.8848], ["O", 0.037, 0.578, 0.6818], ["Mg", 0.4137, 0.5242, 0.4745], ["Ga", 0.8691, 0.805, 0.7341], ["O", 0.1197, 0.7555, 0.2955], ["Mg", 0.2785, 0.3649, 0.3676], ["O", 0.6847, 0.1793, 0.2508], ["O", 0.3837, 0.4266, 0.7591], ["Mg", 0.0268, 0.0956, 0.3497], ["O", 0.1746, 0.6527, 0.4571], ["O", 0.1916, 0.3603, 0.8679], ["Ga", 0.0601, 0.9484, 0.8495], ["O", 0.6276, 0.8064, 0.2986], ["Mg", 0.084, 0.2304, 0.6531], ["Mg", 0.1934, 0.0728, 0.4311], ["O", 0.6914, 0.6987, 0.7175], ["O", 0.1504, 0.4849, 0.7782], ["O", 0.2463, 0.8738, 0.5712], ["Ga", 0.3253, 0.9882, 0.7252], ["O", 0.443, 0.4253, 0.3224], ["Ga", 0.55, 0.8245, 0.4735], ["Ga", 0.6339, 0.778, 0.5716], ["Ga", 0.644, 0.2201, 0.7114], ["O", 0.3241, 0.791, 0.3796], ["O", 0.8864, 0.1583, 0.8113], ["Mg", 0.7186, 0.5403, 0.7215], ["O", 0.1807, 0.9147, 0.4788], ["O", 0.4522, 0.3456, 0.6378], ["Mg", 0.4434, 0.0022, 0.4051], ["O", 0.0091, 0.7179, 0.3981], ["Mg", 0.0435, 0.1824, 0.8544], ["Ga", 0.0788, 0.742, 0.7094], ["Mg", 0.731, 0.0237, 0.6316], ["O", 0.9725, 0.4586, 0.3799], ["Mg", 0.6566, 0.1156, 0.4819], ["O", 0.5334, 0.1868, 0.4509], ["O", 0.9988, 0.0027, 0.415], ["Mg", 0.5164, 0.0611, 0.2853], ["O", 0.1811, 0.6474, 0.869], ["O", 0.7169, 0.6682, 0.3645], ["O", 0.6224, 0.4005, 0.5417], ["O", 0.4691, 0.671, 0.5254], ["Ga", 0.4847, 0.2997, 0.4854], ["Mg", 0.9367, 0.3639, 0.7892], ["O", 0.4323, 0.6926, 0.7256], ["Ga", 0.222, 0.8147, 0.8339], ["Ga", 0.6966, 0.5819, 0.4262], ["O", 0.8108, 0.7376, 0.4616], ["O", 0.9402, 0.3582, 0.2748], ["O", 0.1717, 0.1324, 0.8208], ["O", 0.4198, 0.6126, 0.8437], ["O", 0.2489, 0.4439, 0.4318], ["Mg", 0.0941, 0.5435, 0.5328], ["O", 0.0199, 0.7618, 0.8507], ["Ga", 0.4177, 0.2532, 0.3222], ["O", 0.8296, 0.5584, 0.2891], ["Mg", 0.9715, 0.6039, 0.3396], ["O", 0.5807, 0.0599, 0.3543], ["O", 0.4239, 0.1616, 0.5583], ["O", 0.2488, 0.8651, 0.6706], ["Mg", 0.9527, 0.7499, 0.2665], ["Ga", 0.086, 0.8069, 0.5337], ["Ga", 0.6104, 0.2502, 0.5773], ["Mg", 0.8586, 0.4486, 0.6439], ["O", 0.4796, 0.9413, 0.4741], ["O", 0.788, 0.1987, 0.4238], ["O", 0.0326, 0.3724, 0.4972], ["Ga", 0.8351, 0.1712, 0.2652], ["O", 0.2056, 0.4301, 0.6694], ["O", 0.2482, 0.6232, 0.591], ["Ga", 0.2682, 0.7427, 0.3123], ["O", 0.2963, 0.2239, 0.4795], ["Mg", 0.6035, 0.5055, 0.606], ["O", 0.6158, 0.3302, 0.3333], ["O", 0.701, 0.9815, 0.7075], ["Mg", 0.9892, 0.3182, 0.426], ["Mg", 0.1632, 0.957, 0.6287], ["O", 0.2767, 0.1148, 0.7146], ["Mg", 0.3213, 0.3207, 0.8283], ["Ga", 0.8759, 0.6207, 0.8185], ["O", 0.6991, 0.9125, 0.4158], ["O", 0.2395, 0.1761, 0.3555], ["O", 0.1635, 0.1321, 0.6113], ["Mg", 0.6037, 0.7532, 0.3695], ["O", 0.8411, 0.4448, 0.8249], ["O", 0.9762, 0.6262, 0.5198], ["O", 0.712, 0.1856, 0.5484], ["O", 0.4725, 0.296, 0.8536], ["Mg", 0.8201, 0.9065, 0.2753], ["O", 0.0165, 0.1537, 0.7179], ["Mg", 0.6446, 0.5182, 0.3162], ["O", 0.8192, 0.2674, 0.7294], ["O", 0.5187, 0.6201, 0.6221], ["Ga", 0.3323, 0.2533, 0.5868], ["O", 0.7812, 0.8715, 0.6227], ["O", 0.0748, 0.2845, 0.3615], ["Mg", 0.1103, 0.0782, 0.7512], ["Mg", 0.3605, 0.9949, 0.5162], ["O", 0.4667, 0.6833, 0.4241], ["O", 0.544, 0.8679, 0.6157], ["O", 0.3698, 0.0999, 0.2857], ["O", 0.1902, 0.8489, 0.7659], ["Ga", 0.0578, 0.4133, 0.3281], ["Ga", 0.5042, 0.7966, 0.851], ["Ga", 0.3696, 0.5609, 0.5829], ["Ga", 0.8498, 0.7504, 0.62], ["Mg", 0.7611, 0.364, 0.2789], ["Ga", 0.7302, 0.0577, 0.3763], ["O", 0.7244, 0.6699, 0.5643], ["O", 0.4093, 0.8537, 0.2674], ["Mg", 0.9118, 0.8176, 0.3901], ["Mg", 0.8001, 0.955, 0.8387], ["Mg", 0.4174, 0.3077, 0.7104], ["O", 0.9941, 0.8443, 0.6786], ["O", 0.9406, 0.9242, 0.7854], ["O", 0.6339, 0.8362, 0.8001], ["O", 0.2662, 0.9765, 0.3887], ["Mg", 0.3515, 0.8215, 0.6157], ["Mg", 0.592, 0.7681, 0.6753], ["Mg", 0.9112, 0.2507, 0.5532], ["Ga", 0.8514, 0.1185, 0.7398], ["Mg", 0.6855, 0.2996, 0.4008], ["O", 0.3072, 0.3933, 0.552], ["O", 0.6952, 0.5756, 0.8076], ["O", 0.698, 0.9044, 0.5172], ["Mg", 0.7847, 0.5841, 0.5155], ["O", 0.9872, 0.9126, 0.3125], ["O", 0.7706, 0.4736, 0.4406], ["Ga", 0.2922, 0.5142, 0.7322], ["O", 0.7791, 0.5684, 0.6467], ["Mg", 0.967, 0.5616, 0.4443], ["Ga", 0.1844, 0.8097, 0.4221], ["Ga", 0.1204, 0.5137, 0.6408], ["O", 0.9825, 0.113, 0.5126], ["O", 0.8835, 0.0659, 0.2278], ["Mg", 0.858, 0.9486, 0.4704], ["Ga", 0.2794, 0.6167, 0.4105], ["O", 0.9183, 0.1539, 0.6138], ["Mg", 0.642, 0.3837, 0.8155], ["O", 0.6, 0.3447, 0.7395], ["O", 0.5053, 0.0501, 0.7307], ["O", 0.826, 0.7756, 0.2285], ["O", 0.4024, 0.8613, 0.8216], ["O", 0.2358, 0.9636, 0.8718], ["O", 0.98, 0.4293, 0.5952], ["H", 0.5598, 0.8164, 0.2803], ["H", 0.9054, 0.0843, 0.1919], ["H", 0.7585, 0.7143, 0.205], ["H", 0.3765, 0.8376, 0.2324], ["H", 0.0919, 0.6081, 0.884], ["H", 0.6388, 0.9468, 0.9218], ["H", 0.3103, 0.0512, 0.862], ["H", 0.4783, 0.2917, 0.8903]]}, "structure_after_r2scan": {"lattice_angstrom": [[11.424, 0.0, 0.0], [-5.712, 9.894, 0.0], [0.0, 0.0, 26.039]], "sites_fractional": [["W", 0.1491, 0.7236, 0.0536], ["Se", 0.8149, 0.3905, 0.9899], ["Se", 0.8169, 0.3921, 0.1189], ["W", 0.3153, 0.0567, 0.0542], ["Se", 0.9825, 0.7233, 0.989], ["Se", 0.9836, 0.7246, 0.1177], ["W", 0.1494, 0.2238, 0.0532], ["Se", 0.8158, 0.8899, 0.9887], ["Se", 0.8157, 0.8895, 0.1166], ["W", 0.3157, 0.5565, 0.0536], ["Se", 0.9823, 0.2238, 0.989], ["Se", 0.983, 0.2241, 0.1173], ["W", 0.4811, 0.8894, 0.0544], ["Se", 0.1484, 0.556, 0.9896], ["Se", 0.1489, 0.5568, 0.1178], ["W", 0.4813, 0.3899, 0.0541], ["Se", 0.1498, 0.057, 0.9892], ["Se", 0.1479, 0.0568, 0.1178], ["W", 0.6486, 0.7243, 0.0533], ["Se", 0.3165, 0.3906, 0.9892], ["Se", 0.3146, 0.3898, 0.118], ["W", 0.8164, 0.0566, 0.0533], ["Se", 0.4815, 0.724, 0.9894], ["Se", 0.482, 0.7229, 0.1181], ["W", 0.6491, 0.2264, 0.0552], ["Se", 0.3159, 0.8905, 0.9897], ["Se", 0.3148, 0.8896, 0.1184], ["W", 0.8165, 0.5575, 0.0539], ["Se", 0.4821, 0.2237, 0.9903], ["Se", 0.4809, 0.2238, 0.1189], ["W", 0.9824, 0.8902, 0.0531], ["Se", 0.6488, 0.5567, 0.9896], ["Se", 0.6488, 0.5574, 0.1175], ["W", 0.9815, 0.3901, 0.0538], ["Se", 0.648, 0.0603, 0.9922], ["Se", 0.6497, 0.0571, 0.1183], ["O", 0.696, 0.295, 0.645], ["O", 0.6632, 0.9281, 0.8941], ["Mg", 0.1852, 0.9441, 0.3194], ["O", 0.5163, 0.4331, 0.447], ["O", 0.1939, 0.5193, 0.3433], ["O", 0.8366, 0.0377, 0.3235], ["Mg", 0.5443, 0.9127, 0.7515], ["Mg", 0.9763, 0.04, 0.5716], ["O", 0.005, 0.8761, 0.5721], ["O", 0.9296, 0.6836, 0.7471], ["Mg", 0.1973, 0.2548, 0.5011], ["Mg", 0.5804, 0.6624, 0.7824], ["Ga", 0.2526, 0.5484, 0.8411], ["O", 0.9696, 0.0223, 0.8838], ["O", 0.0583, 0.5979, 0.6824], ["Mg", 0.4193, 0.5077, 0.4794], ["Ga", 0.8896, 0.8275, 0.7317], ["O", 0.1064, 0.7172, 0.2969], ["Mg", 0.2684, 0.3351, 0.3735], ["O", 0.6734, 0.1441, 0.2532], ["O", 0.403, 0.4495, 0.7611], ["Mg", 0.0189, 0.0629, 0.3516], ["O", 0.1661, 0.6214, 0.4597], ["O", 0.2063, 0.386, 0.8684], ["Ga", 0.0769, 0.9736, 0.848], ["O", 0.6203, 0.7654, 0.2961], ["Mg", 0.0947, 0.2415, 0.6484], ["Mg", 0.1892, 0.04, 0.4286], ["O", 0.71, 0.7212, 0.7175], ["O", 0.1692, 0.5043, 0.7765], ["O", 0.244, 0.8736, 0.5686], ["Ga", 0.34, 0.0092, 0.7227], ["O", 0.4315, 0.3933, 0.3257], ["Ga", 0.5466, 0.7983, 0.4697], ["Ga", 0.641, 0.7815, 0.5706], ["Ga", 0.6598, 0.24, 0.7128], ["O", 0.3164, 0.7556, 0.3824], ["O", 0.902, 0.1796, 0.8088], ["Mg", 0.7356, 0.562, 0.7231], ["O", 0.174, 0.89, 0.4752], ["O", 0.4667, 0.3613, 0.6432], ["Mg", 0.4388, 0.9686, 0.4066], ["O", 0.9982, 0.6752, 0.4004], ["Mg", 0.0586, 0.2075, 0.8539], ["Ga", 0.0971, 0.7628, 0.7079], ["Mg", 0.7373, 0.0363, 0.6256], ["O", 0.9061, 0.4001, 0.3768], ["Mg", 0.652, 0.0693, 0.4921], ["O", 0.5387, 0.158, 0.4581], ["O", 0.992, 0.9646, 0.4149], ["Mg", 0.5041, 0.0245, 0.2874], ["O", 0.1957, 0.6708, 0.8662], ["O", 0.712, 0.6322, 0.3632], ["O", 0.6176, 0.3861, 0.5443], ["O", 0.4819, 0.664, 0.5252], ["Ga", 0.5083, 0.291, 0.4833], ["Mg", 0.9561, 0.3874, 0.788], ["O", 0.4495, 0.7109, 0.725], ["Ga", 0.2391, 0.8402, 0.8323], ["Ga", 0.6902, 0.5509, 0.4259], ["O", 0.7984, 0.7097, 0.4606], ["O", 0.932, 0.3173, 0.2793], ["O", 0.1869, 0.159, 0.8205], ["O", 0.438, 0.6385, 0.8444], ["O", 0.242, 0.4042, 0.4439], ["Mg", 0.0959, 0.5426, 0.5331], ["O", 0.0378, 0.788, 0.8499], ["Ga", 0.4087, 0.2204, 0.3264], ["O", 0.8147, 0.522, 0.2871], ["Mg", 0.9532, 0.5668, 0.34], ["O", 0.5759, 0.0266, 0.3553], ["O", 0.4224, 0.1418, 0.5762], ["O", 0.2662, 0.8854, 0.6681], ["Mg", 0.9412, 0.7128, 0.265], ["Ga", 0.0824, 0.7983, 0.5326], ["Ga", 0.6094, 0.2405, 0.5833], ["Mg", 0.8754, 0.4657, 0.6486], ["O", 0.4722, 0.9087, 0.4737], ["O", 0.7783, 0.1459, 0.4307], ["O", 0.9779, 0.3731, 0.4946], ["Ga", 0.8238, 0.1346, 0.2661], ["O", 0.2264, 0.4453, 0.6673], ["O", 0.2606, 0.6272, 0.5883], ["Ga", 0.2502, 0.6997, 0.3175], ["O", 0.3137, 0.1761, 0.4851], ["Mg", 0.6166, 0.5128, 0.6089], ["O", 0.6043, 0.2954, 0.3386], ["O", 0.7151, 0.0045, 0.7039], ["Mg", 0.9756, 0.2375, 0.4481], ["Mg", 0.1745, 0.9643, 0.6221], ["O", 0.2924, 0.1375, 0.7163], ["Mg", 0.3379, 0.3451, 0.8301], ["Ga", 0.8955, 0.6454, 0.8179], ["O", 0.6876, 0.866, 0.4129], ["O", 0.2316, 0.1475, 0.3594], ["O", 0.1723, 0.1416, 0.6072], ["Mg", 0.5901, 0.709, 0.3671], ["O", 0.863, 0.4699, 0.8251], ["O", 0.9739, 0.6185, 0.5234], ["O", 0.7012, 0.1592, 0.5582], ["O", 0.4891, 0.3188, 0.854], ["Mg", 0.8151, 0.8736, 0.275], ["O", 0.0299, 0.1747, 0.7145], ["Mg", 0.6322, 0.4797, 0.3165], ["O", 0.8388, 0.2938, 0.7278], ["O", 0.5301, 0.6273, 0.6233], ["Ga", 0.3524, 0.2572, 0.5939], ["O", 0.7891, 0.8804, 0.6198], ["O", 0.0588, 0.2454, 0.3751], ["Mg", 0.1265, 0.1058, 0.7508], ["Mg", 0.3511, 0.0134, 0.5138], ["O", 0.4544, 0.6445, 0.4233], ["O", 0.5519, 0.8722, 0.6127], ["O", 0.3615, 0.0709, 0.2868], ["O", 0.2075, 0.8696, 0.764], ["Ga", 0.0202, 0.3585, 0.3408], ["Ga", 0.5222, 0.8229, 0.85], ["Ga", 0.3794, 0.5596, 0.5849], ["Ga", 0.8608, 0.762, 0.6179], ["Mg", 0.7533, 0.3261, 0.2856], ["Ga", 0.7222, 0.0199, 0.378], ["O", 0.7313, 0.6702, 0.5638], ["O", 0.3922, 0.8105, 0.2723], ["Mg", 0.9061, 0.7814, 0.3895], ["Mg", 0.8167, 0.9793, 0.8368], ["Mg", 0.4354, 0.327, 0.7154], ["O", 0.0088, 0.8587, 0.6747], ["O", 0.9598, 0.9472, 0.7832], ["O", 0.6508, 0.8602, 0.7989], ["O", 0.2612, 0.9419, 0.3864], ["Mg", 0.3625, 0.8334, 0.6105], ["Mg", 0.6065, 0.7832, 0.6736], ["Mg", 0.9017, 0.2722, 0.5583], ["Ga", 0.8655, 0.1404, 0.7368], ["Mg", 0.6996, 0.2705, 0.4051], ["O", 0.3304, 0.3923, 0.5517], ["O", 0.7139, 0.5987, 0.8079], ["O", 0.703, 0.9052, 0.5136], ["Mg", 0.7857, 0.5741, 0.5165], ["O", 0.9801, 0.8776, 0.3123], ["O", 0.7544, 0.4411, 0.4486], ["Ga", 0.3111, 0.5322, 0.7311], ["O", 0.7944, 0.584, 0.6481], ["Mg", 0.9513, 0.5044, 0.4488], ["Ga", 0.1751, 0.7751, 0.4228], ["Ga", 0.1392, 0.531, 0.6417], ["O", 0.0042, 0.1212, 0.5006], ["O", 0.8763, 0.0343, 0.2278], ["Mg", 0.849, 0.9138, 0.4668], ["Ga", 0.2668, 0.5784, 0.4156], ["O", 0.9305, 0.1623, 0.6072], ["Mg", 0.6616, 0.4072, 0.8175], ["O", 0.6193, 0.366, 0.7419], ["O", 0.52, 0.0708, 0.7305], ["O", 0.8292, 0.754, 0.2235], ["O", 0.4194, 0.8855, 0.8205], ["O", 0.2544, 0.991, 0.8697], ["O", 0.9925, 0.4395, 0.5994], ["H", 0.5526, 0.7779, 0.2788], ["H", 0.8695, 0.0303, 0.191], ["H", 0.7537, 0.6867, 0.2045], ["H", 0.3594, 0.7914, 0.2373], ["H", 0.1044, 0.6287, 0.8794], ["H", 0.6545, 0.9955, 0.9133], ["H", 0.3281, 0.0783, 0.8591], ["H", 0.4887, 0.3004, 0.8901]]}, "definitions": "The barrier for holes is the channel's valence edge less the insulator's, and that for electrons is the insulator's conduction edge less the channel's. By our own rule, the glass's valence edge passes over one filled level for every 20 anions, which in oxides usually puts it 0.2 to 0.7 eV under the highest, and with nitrogen can put it further. Its conduction edge passes over up to as many empty levels that are spread over fewer than ten atoms.", "run_times": ["r²SCAN and HSE06 on the channel in our DFT code, 2 runs (3 to 12 atoms): 24 to 45 s each on 16 vCPUs (AMD EPYC, Intel Xeon).", "melt, quench and vibrations of the glass with PET-MAD, 6 runs (132 atoms): 2,598 to 3,046 s each on 4 vCPUs (AMD EPYC).", "r²SCAN relaxation of the glass in our DFT code, 6 runs (132 atoms): 172 to 951 s each on 16 vCPUs (AMD EPYC, Intel Xeon).", "levels of the glass in our DFT code, once with HSE06 and twice with dielectric-dependent PBE0, 6 runs (132 atoms): 370 to 1,791 s each on 16 vCPUs (AMD EPYC, Intel Xeon).", "melt and quench of the film with PET-MAD, 16 runs (166 atoms): 1,949 to 3,165 s each on 4 vCPUs (AMD EPYC).", "relaxation of the sheet on the film with PET-MAD and D3, 16 runs (202 atoms): 520 to 749 s each on 4 vCPUs (AMD EPYC).", "r²SCAN+rVV10 relaxation of the stack in our DFT code, 16 runs (202 atoms): 81 to 193 s each on 16 vCPUs (AMD EPYC, Intel Xeon)."]}